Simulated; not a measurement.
{"formula": "Sr2Co(OH)6", "space_group": "P2_1/c", "property": "infrared spectrum", "method": {"name": "r²SCAN+U (U = 2.3 eV on Co), from the harmonic vibrations at Γ and the Born charges, with those charges from Berry phases, and with the electronic permittivity in HSE06", "program": "dft", "known_error": "In our tests of r²SCAN on 200 measured infrared and Raman lines of 41 crystals, half of the frequencies were within 1.6% and nine in ten within 7%, soft ones worst, but no intensity was compared with a measurement; none of those tests was on a magnet."}, "notes": ["In our tests HSE06's electronic permittivity was 5% below the measured one in MnO, and 7 to 25% below PBEsol+U's in four oxides.", "By symmetry, the optical modes are 21Ag + 21Bg, seen in Raman spectra alone; and 23Au + 22Bu, seen in infrared spectra alone.", "Only a few kinds of bond are examined in naming a mode's motion, so it may also stretch others.", "The lines are at their harmonic, transverse frequencies. Stability away from Γ wasn't calculated. Intensities are areas, averaged over directions and for a mole of the formula as it's written. A relative one has the largest as 100, and is null where symmetry forbids the line. Brackets give the direction of the field that is absorbed. Only the main shares of the kinetic energy are given.", "Harmonic stretches of bonds to H lie several per cent above the real ones.", "The remaining notes are on the crystal's structure and ground state.", "In our tests on oxides, the gap in r²SCAN with a U missed measured ones by 0.5 eV on average, and was about as often too wide as too narrow.", "r²SCAN+U can choose the wrong magnetic order, or give one to a crystal that really has none."], "caution": "Some of these results are doubtful; see the notes after them.", "structure": {"cell": {"a": 5.726, "b": 6.175, "c": 9.884, "beta": 125.07}, "sites": [["Sr", "4e", 0.2804, 0.0743, 0.7472], ["Co", "2a", 0, 0, 0], ["O", "4e", 0.1438, 0.0295, 0.2494], ["O", "4e", 0.2209, 0.7158, 0.0489], ["O", "4e", 0.3726, 0.2047, 0.0524], ["H", "4e", 0.2993, 0.5722, 0.8128], ["H", "4e", 0.2768, 0.1854, 0.4672], ["H", "4e", 0.3066, 0.7111, -0.0114]], "relaxed_in": "r²SCAN+U (U = 2.3 eV on Co)", "starting_structure": "a measured one from the Crystallography Open Database"}, "values": {"infrared_active_lines": 45, "strongest_line_cm-1": 3635, "its_intensity_km_per_mol": 732, "total_intensity_km_per_mol": 7001, "highest_polar_longitudinal_frequency_cm-1": 3718, "lines": [{"frequency_cm-1": 92, "symmetry": "Ag", "relative_intensity": null, "raman_active": true, "kinetic_energy": "Sr 88%"}, {"frequency_cm-1": 93, "symmetry": "Bg", "relative_intensity": null, "raman_active": true, "kinetic_energy": "Sr 86%"}, {"frequency_cm-1": 97, "symmetry": "Au (∥ b)", "relative_intensity": 0, "raman_active": false, "kinetic_energy": "Sr 80%, O 16%"}, {"frequency_cm-1": 102, "symmetry": "Bu (⊥ b)", "relative_intensity": 9, "raman_active": false, "kinetic_energy": "Sr 49%, Co 31%, O 18%"}, {"frequency_cm-1": 107, "symmetry": "Au (∥ b)", "relative_intensity": 0, "raman_active": false, "kinetic_energy": "Sr 50%, Co 36%"}, {"frequency_cm-1": 116, "symmetry": "Ag", "relative_intensity": null, "raman_active": true, "kinetic_energy": "Sr 93%"}, {"frequency_cm-1": 119, "symmetry": "Ag", "relative_intensity": null, "raman_active": true, "kinetic_energy": "Sr 90%"}, {"frequency_cm-1": 128, "symmetry": "Bg", "relative_intensity": null, "raman_active": true, "kinetic_energy": "Sr 76%, O 22%"}, {"frequency_cm-1": 128, "symmetry": "Au (∥ b)", "relative_intensity": 0, "raman_active": false, "kinetic_energy": "Co 54%, O 22%, Sr 22%"}, {"frequency_cm-1": 130, "symmetry": "Bu (⊥ b)", "relative_intensity": 46, "raman_active": false, "kinetic_energy": "Sr 37%, Co 31%, O 31%"}, {"frequency_cm-1": 136, "symmetry": "Bg", "relative_intensity": null, "raman_active": true, "kinetic_energy": "Sr 92%"}, {"frequency_cm-1": 142, "symmetry": "Bu (⊥ b)", "relative_intensity": 31, "raman_active": false, "kinetic_energy": "O 44%, Sr 27%, Co 27%"}, {"frequency_cm-1": 154, "symmetry": "Au (∥ b)", "relative_intensity": 0, "raman_active": false, "kinetic_energy": "Co 36%, Sr 35%, O 28%"}, {"frequency_cm-1": 157, "symmetry": "Bu (⊥ b)", "relative_intensity": 3, "raman_active": false, "kinetic_energy": "Co 42%, Sr 33%, O 22%"}, {"frequency_cm-1": 165, "symmetry": "Ag", "relative_intensity": null, "raman_active": true, "kinetic_energy": "O 96%", "motion": "shifts OH groups"}, {"frequency_cm-1": 174, "symmetry": "Au (∥ b)", "relative_intensity": 16, "raman_active": false, "kinetic_energy": "Co 44%, Sr 29%, O 27%"}, {"frequency_cm-1": 187, "symmetry": "Bg", "relative_intensity": null, "raman_active": true, "kinetic_energy": "O 97%", "motion": "shifts OH groups"}, {"frequency_cm-1": 191, "symmetry": "Bu (⊥ b)", "relative_intensity": 42, "raman_active": false, "kinetic_energy": "O 40%, Co 35%, Sr 24%", "motion": "stretches Co–O"}, {"frequency_cm-1": 196, "symmetry": "Bg", "relative_intensity": null, "raman_active": true, "kinetic_energy": "O 83%", "motion": "shifts OH groups"}, {"frequency_cm-1": 198, "symmetry": "Ag", "relative_intensity": null, "raman_active": true, "kinetic_energy": "O 92%", "motion": "shifts OH groups"}, {"frequency_cm-1": 199, "symmetry": "Au (∥ b)", "relative_intensity": 18, "raman_active": false, "kinetic_energy": "O 61%, Co 26%", "motion": "shifts OH groups"}, {"frequency_cm-1": 208, "symmetry": "Bg", "relative_intensity": null, "raman_active": true, "kinetic_energy": "O 97%", "motion": "shifts OH groups"}, {"frequency_cm-1": 215, "symmetry": "Au (∥ b)", "relative_intensity": 17, "raman_active": false, "kinetic_energy": "O 91%", "motion": "shifts OH groups"}, {"frequency_cm-1": 224, "symmetry": "Bu (⊥ b)", "relative_intensity": 5, "raman_active": false, "kinetic_energy": "O 92%", "motion": "shifts OH groups"}, {"frequency_cm-1": 225, "symmetry": "Ag", "relative_intensity": null, "raman_active": true, "kinetic_energy": "O 92%", "motion": "shifts OH groups"}, {"frequency_cm-1": 237, "symmetry": "Bg", "relative_intensity": null, "raman_active": true, "kinetic_energy": "O 83%", "motion": "shifts OH groups"}, {"frequency_cm-1": 242, "symmetry": "Ag", "relative_intensity": null, "raman_active": true, "kinetic_energy": "O 91%", "motion": "shifts OH groups"}, {"frequency_cm-1": 246, "symmetry": "Ag", "relative_intensity": null, "raman_active": true, "kinetic_energy": "O 97%", "motion": "shifts OH groups"}, {"frequency_cm-1": 247, "symmetry": "Au (∥ b)", "relative_intensity": 0, "raman_active": false, "kinetic_energy": "O 86%", "motion": "shifts OH groups"}, {"frequency_cm-1": 251, "symmetry": "Bu (⊥ b)", "relative_intensity": 9, "raman_active": false, "kinetic_energy": "O 79%", "motion": "shifts OH groups"}, {"frequency_cm-1": 261, "symmetry": "Bu (⊥ b)", "relative_intensity": 24, "raman_active": false, "kinetic_energy": "O 79%", "motion": "shifts OH groups"}, {"frequency_cm-1": 272, "symmetry": "Bg", "relative_intensity": null, "raman_active": true, "kinetic_energy": "O 92%", "motion": "shifts OH groups"}, {"frequency_cm-1": 273, "symmetry": "Ag", "relative_intensity": null, "raman_active": true, "kinetic_energy": "O 85%", "motion": "shifts OH groups"}, {"frequency_cm-1": 276, "symmetry": "Au (∥ b)", "relative_intensity": 0, "raman_active": false, "kinetic_energy": "O 88%", "motion": "shifts OH groups"}, {"frequency_cm-1": 288, "symmetry": "Au (∥ b)", "relative_intensity": 37, "raman_active": false, "kinetic_energy": "O 71%, Co 25%", "motion": "shifts OH groups"}, {"frequency_cm-1": 292, "symmetry": "Bu (⊥ b)", "relative_intensity": 40, "raman_active": false, "kinetic_energy": "O 65%, Co 24%", "motion": "shifts OH groups"}, {"frequency_cm-1": 306, "symmetry": "Ag", "relative_intensity": null, "raman_active": true, "kinetic_energy": "O 92%", "motion": "shifts OH groups"}, {"frequency_cm-1": 307, "symmetry": "Au (∥ b)", "relative_intensity": 3, "raman_active": false, "kinetic_energy": "O 85%", "motion": "shifts OH groups"}, {"frequency_cm-1": 310, "symmetry": "Bu (⊥ b)", "relative_intensity": 13, "raman_active": false, "kinetic_energy": "O 85%", "motion": "shifts OH groups"}, {"frequency_cm-1": 322, "symmetry": "Ag", "relative_intensity": null, "raman_active": true, "kinetic_energy": "O 92%", "motion": "shifts OH groups"}, {"frequency_cm-1": 324, "symmetry": "Au (∥ b)", "relative_intensity": 0, "raman_active": false, "kinetic_energy": "O 92%", "motion": "shifts OH groups"}, {"frequency_cm-1": 333, "symmetry": "Bg", "relative_intensity": null, "raman_active": true, "kinetic_energy": "O 90%", "motion": "shifts OH groups"}, {"frequency_cm-1": 338, "symmetry": "Bg", "relative_intensity": null, "raman_active": true, "kinetic_energy": "O 89%", "motion": "shifts OH groups"}, {"frequency_cm-1": 355, "symmetry": "Bu (⊥ b)", "relative_intensity": 0, "raman_active": false, "kinetic_energy": "O 80%", "motion": "shifts OH groups"}, {"frequency_cm-1": 359, "symmetry": "Au (∥ b)", "relative_intensity": 2, "raman_active": false, "kinetic_energy": "O 73%, Co 20%", "motion": "shifts OH groups"}, {"frequency_cm-1": 365, "symmetry": "Bg", "relative_intensity": null, "raman_active": true, "kinetic_energy": "O 89%", "motion": "shifts OH groups"}, {"frequency_cm-1": 371, "symmetry": "Bu (⊥ b)", "relative_intensity": 16, "raman_active": false, "kinetic_energy": "O 87%", "motion": "shifts OH groups"}, {"frequency_cm-1": 416, "symmetry": "Bu (⊥ b)", "relative_intensity": 8, "raman_active": false, "kinetic_energy": "O 80%, Co 17%", "motion": "shifts OH groups"}, {"frequency_cm-1": 421, "symmetry": "Au (∥ b)", "relative_intensity": 23, "raman_active": false, "kinetic_energy": "O 76%, Co 20%", "motion": "shifts OH groups"}, {"frequency_cm-1": 426, "symmetry": "Bg", "relative_intensity": null, "raman_active": true, "kinetic_energy": "O 93%", "motion": "shifts OH groups"}, {"frequency_cm-1": 431, "symmetry": "Ag", "relative_intensity": null, "raman_active": true, "kinetic_energy": "O 97%", "motion": "shifts OH groups"}, {"frequency_cm-1": 610, "symmetry": "Ag", "relative_intensity": null, "raman_active": true, "kinetic_energy": "H 96%", "motion": "turns OH groups"}, {"frequency_cm-1": 620, "symmetry": "Bg", "relative_intensity": null, "raman_active": true, "kinetic_energy": "H 95%", "motion": "turns OH groups"}, {"frequency_cm-1": 669, "symmetry": "Bu (⊥ b)", "relative_intensity": 7, "raman_active": false, "kinetic_energy": "H 97%", "motion": "turns OH groups"}, {"frequency_cm-1": 676, "symmetry": "Bg", "relative_intensity": null, "raman_active": true, "kinetic_energy": "H 95%", "motion": "turns OH groups"}, {"frequency_cm-1": 677, "symmetry": "Au (∥ b)", "relative_intensity": 20, "raman_active": false, "kinetic_energy": "H 98%", "motion": "turns OH groups"}, {"frequency_cm-1": 682, "symmetry": "Ag", "relative_intensity": null, "raman_active": true, "kinetic_energy": "H 97%", "motion": "turns OH groups"}, {"frequency_cm-1": 719, "symmetry": "Bu (⊥ b)", "relative_intensity": 55, "raman_active": false, "kinetic_energy": "H 96%", "motion": "turns OH groups"}, {"frequency_cm-1": 723, "symmetry": "Au (∥ b)", "relative_intensity": 14, "raman_active": false, "kinetic_energy": "H 92%", "motion": "turns OH groups"}, {"frequency_cm-1": 723, "symmetry": "Bg", "relative_intensity": null, "raman_active": true, "kinetic_energy": "H 91%", "motion": "turns OH groups"}, {"frequency_cm-1": 725, "symmetry": "Ag", "relative_intensity": null, "raman_active": true, "kinetic_energy": "H 91%", "motion": "turns OH groups"}, {"frequency_cm-1": 744, "symmetry": "Bu (⊥ b)", "relative_intensity": 26, "raman_active": false, "kinetic_energy": "H 91%", "motion": "turns OH groups"}, {"frequency_cm-1": 747, "symmetry": "Au (∥ b)", "relative_intensity": 25, "raman_active": false, "kinetic_energy": "H 93%", "motion": "turns OH groups"}, {"frequency_cm-1": 787, "symmetry": "Au (∥ b)", "relative_intensity": 17, "raman_active": false, "kinetic_energy": "H 97%", "motion": "turns OH groups"}, {"frequency_cm-1": 811, "symmetry": "Bu (⊥ b)", "relative_intensity": 3, "raman_active": false, "kinetic_energy": "H 95%", "motion": "turns OH groups"}, {"frequency_cm-1": 820, "symmetry": "Ag", "relative_intensity": null, "raman_active": true, "kinetic_energy": "H 97%", "motion": "turns OH groups"}, {"frequency_cm-1": 825, "symmetry": "Bg", "relative_intensity": null, "raman_active": true, "kinetic_energy": "H 97%", "motion": "turns OH groups"}, {"frequency_cm-1": 859, "symmetry": "Bu (⊥ b)", "relative_intensity": 45, "raman_active": false, "kinetic_energy": "H 96%", "motion": "turns OH groups"}, {"frequency_cm-1": 879, "symmetry": "Au (∥ b)", "relative_intensity": 2, "raman_active": false, "kinetic_energy": "H 95%", "motion": "turns OH groups"}, {"frequency_cm-1": 904, "symmetry": "Bg", "relative_intensity": null, "raman_active": true, "kinetic_energy": "H 97%", "motion": "turns OH groups"}, {"frequency_cm-1": 907, "symmetry": "Ag", "relative_intensity": null, "raman_active": true, "kinetic_energy": "H 97%", "motion": "turns OH groups"}, {"frequency_cm-1": 947, "symmetry": "Bu (⊥ b)", "relative_intensity": 38, "raman_active": false, "kinetic_energy": "H 98%", "motion": "turns OH groups"}, {"frequency_cm-1": 969, "symmetry": "Ag", "relative_intensity": null, "raman_active": true, "kinetic_energy": "H 98%", "motion": "turns OH groups"}, {"frequency_cm-1": 970, "symmetry": "Au (∥ b)", "relative_intensity": 0, "raman_active": false, "kinetic_energy": "H 97%", "motion": "turns OH groups"}, {"frequency_cm-1": 992, "symmetry": "Bg", "relative_intensity": null, "raman_active": true, "kinetic_energy": "H 97%", "motion": "turns OH groups"}, {"frequency_cm-1": 3615, "symmetry": "Ag", "relative_intensity": null, "raman_active": true, "kinetic_energy": "H 94%", "motion": "stretches O–H"}, {"frequency_cm-1": 3615, "symmetry": "Bg", "relative_intensity": null, "raman_active": true, "kinetic_energy": "H 94%", "motion": "stretches O–H"}, {"frequency_cm-1": 3634, "symmetry": "Au (∥ b)", "relative_intensity": 99, "raman_active": false, "kinetic_energy": "H 94%", "motion": "stretches O–H"}, {"frequency_cm-1": 3634, "symmetry": "Bu (⊥ b)", "relative_intensity": 34, "raman_active": false, "kinetic_energy": "H 94%", "motion": "stretches O–H"}, {"frequency_cm-1": 3635, "symmetry": "Bu (⊥ b)", "relative_intensity": 100, "raman_active": false, "kinetic_energy": "H 94%", "motion": "stretches O–H"}, {"frequency_cm-1": 3638, "symmetry": "Au (∥ b)", "relative_intensity": 0, "raman_active": false, "kinetic_energy": "H 94%", "motion": "stretches O–H"}, {"frequency_cm-1": 3646, "symmetry": "Ag", "relative_intensity": null, "raman_active": true, "kinetic_energy": "H 94%", "motion": "stretches O–H"}, {"frequency_cm-1": 3655, "symmetry": "Bg", "relative_intensity": null, "raman_active": true, "kinetic_energy": "H 94%", "motion": "stretches O–H"}, {"frequency_cm-1": 3703, "symmetry": "Ag", "relative_intensity": null, "raman_active": true, "kinetic_energy": "H 94%", "motion": "stretches O–H"}, {"frequency_cm-1": 3704, "symmetry": "Bg", "relative_intensity": null, "raman_active": true, "kinetic_energy": "H 94%", "motion": "stretches O–H"}, {"frequency_cm-1": 3705, "symmetry": "Bu (⊥ b)", "relative_intensity": 98, "raman_active": false, "kinetic_energy": "H 94%", "motion": "stretches O–H"}, {"frequency_cm-1": 3706, "symmetry": "Au (∥ b)", "relative_intensity": 5, "raman_active": false, "kinetic_energy": "H 94%", "motion": "stretches O–H"}]}, "ground_state": {"method": "r²SCAN+U", "program": "dft", "energy_above_hull_meV_per_atom": 0, "magnetic_order": "antiferromagnetic"}, "notes_on_the_results": {"notes": ["The second strongest line, at 3634 cm⁻¹, is 99% as strong as the strongest, so a small error could make them change places.", "The Born charges, as means over directions and each element's atoms, are 2.45 for Sr, 2.07 for Co, −1.59 for O and 0.43 for H. A line's dipole needn't follow from the mean Born charges, since their principal values run from −1.92 to −1.29 for O."]}, "run_times": {"this_property": ["r²SCAN+U finite-difference Γ-point phonons with their ground state (30 atoms, 36 k-points, spin-polarised): 17 min on 16 vCPUs (AMD EPYC).", "r²SCAN+U single point with Berry-phase polarisation, 46 runs (30 atoms, 48 k-points, spin-polarised): 9 to 29 s each on 16 vCPUs, summing to 16 min.", "HSE06 single point (30 atoms, 12 k-points, spin-polarised): 35 s on 16 vCPUs (AMD EPYC).", "HSE06 DFPT permittivity and Born charges with their ground state (30 atoms, 12 k-points, further k-points of its own for the field's response, spin-polarised): 6.0 min on 16 vCPUs (AMD EPYC).", "Together these used 11 vCPU-hours."]}}